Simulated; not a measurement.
{"material": "amorphous Hf₆₇Lu₁₈Ta₉La₆ oxide", "family": "amorphous high-κ oxides", "design": {"base": "Hf", "second": "La", "second_percent": 6, "third": "Ta", "third_percent": 9, "fourth": "Lu", "fourth_percent": 18, "nitrogen": 0}, "nominal_atomic_percent": {"Hf": 22.91, "La": 2.05, "Lu": 6.15, "O": 65.81, "Ta": 3.08}, "method": "One cell of this glass, which learned potentials quenched from the melt and DFT then relaxed. One cell's values scatter about the glass's. Springs kept the hot anions from pairing. So fast a quench leaves more disorder than a real glass has, and the composition may really crystallise or unmix. VASP then calculated the cells in r²SCAN+rVV10 at one k-point, without spin. A cell counts as relaxed if no force is over 0.15 eV/Å. A learned potential proposes how the ions follow a strain or a field, and directions in which it slides are pinned. That can leave one cell's modulus a fifth too high. The moduli are Voigt's averages, an upper bound. Neighbours are counted within 1.32 times the cation's usual distance to its three nearest anions, and their means are over the cations. The mean bond length averages each kind of bond's median. The formation energy is from the elements' crystals and molecules, whose runs had their own cutoff and k-meshes, with no correction. The electrons' responses are plain r²SCAN's. The spectrum is of independent electrons on a finer mesh, with the empty bands raised by HSE06's shift. Tauc's line is fitted where α is 30,000 to 200,000 per cm, and no gap is given where it ends well below the cells' lowest transitions. The index is at 633 nm, from ε∞ in a finite field, with that spectrum's dispersion.", "check_against_measurements": {"summary": "Against measurements on dense films and bulk glasses of oxides and oxynitrides, this method's mean error, and its root-mean-square error in a change, were: density 1% low and 5% (45 cases); Young's modulus 18% low and 21% (29 cases); index 1% high and 3% (34 cases); dielectric constant κ 3% low and 37% (76 cases); Tauc gap 13% low and 23% (31 cases, and 1 with no value). Over amorphous materials of all sorts, they were 1% high and 2% for 50 bond lengths, and 1% high and 13% for 53 coordination numbers. No formation energy or thermal conductivity was compared.", "properties": {"density": {"bar": "met", "least_change_taken_as_resolved": "12%"}, "Young's modulus": {"bar": "missed, with an error in a change of 21% (23% among films), against a bar of 11% and 64% for predicting no change", "least_change_taken_as_resolved": "26%"}, "refractive index": {"bar": "missed, with an error in a change of 4.1% among films, against a bar of 3.5% and 19% for predicting no change", "least_change_taken_as_resolved": "7%"}, "dielectric constant κ": {"bar": "missed, with an error in a change of 37% (45% among films), against a bar of 15% and 90% for predicting no change", "least_change_taken_as_resolved": "57%"}, "Tauc gap": {"bar": "missed, with an error in a change of 23%, against a bar of 9% and 39% for predicting no change", "least_change_taken_as_resolved": "26%"}, "mean bond length": {"bar": "missed, with an error in a change of 2.7% among films, against a bar of 2% and 22% for predicting no change", "least_change_taken_as_resolved": "4%"}, "mean coordination number": {"bar": "missed, with an error in a change of 13% (15% among films), against a bar of 10% and 69% for predicting no change", "least_change_taken_as_resolved": "17%"}}}, "atoms_in_the_cell": {"Hf": 23, "La": 2, "Lu": 6, "O": 68, "Ta": 4}, "density_g_per_cm3": 9.02, "youngs_modulus_gpa": 114.432, "mean_coordination": 6.4, "mean_bond_length_angstrom": 2.149, "formation_energy_ev_per_atom": -3.671, "bulk_modulus_gpa": 109.203, "shear_modulus_gpa": 43.17, "failures": [], "structure_from_the_learned_potential": {"cubic_cell_side_angstrom": 11.058, "positions_angstrom": {"Hf": [[6.073, 2.871, 7.893], [2.625, 9.704, 4.508], [7.037, 4.832, 10.484], [10.159, 4.461, 0.689], [6.793, 5.015, 4.754], [1.501, 3.632, 2.93], [7.99, 8.162, 5.453], [10.104, 10.851, 3.604], [1.708, 5.677, 7.343], [3.634, 1.111, 2.821], [10.468, 5.3, 4.871], [0.161, 8.388, 5.696], [10.779, 1.371, 0.376], [5.193, 7.991, 0.047], [0.902, 7.057, 2.373], [3.107, 8.398, 8.281], [7.892, 0.987, 10.015], [7.427, 2.435, 2.092], [5.523, 7.649, 3.349], [0.897, 1.788, 5.424], [6.495, 9.81, 8.464], [9.866, 3.497, 8.366], [5.642, 10.773, 5.035]], "La": [[0.032, 11.047, 8.183], [9.44, 7.139, 8.518]], "Lu": [[4.273, 5.051, 1.67], [8.403, 2.181, 5.454], [8.66, 7.031, 2.014], [4.978, 2.137, 10.892], [7.21, 10.318, 1.884], [2.364, 10.194, 0.342]], "O": [[1.742, 1.719, 3.586], [7.568, 6.772, 3.862], [9.197, 8.13, 10.757], [10.305, 6.895, 3.555], [9.563, 7.015, 6.039], [8.984, 10.973, 0.352], [4.829, 1.852, 6.688], [4.422, 8.834, 4.542], [3.536, 3.166, 2.579], [6.964, 2.891, 9.864], [3.709, 0.797, 0.797], [8.056, 2.935, 7.517], [0.254, 10.44, 10.423], [2.182, 8.887, 6.443], [6.666, 8.187, 1.685], [4.224, 7.489, 1.838], [5.996, 0.822, 8.942], [5.175, 7.919, 8.675], [7.197, 6.206, 8.818], [8.328, 0.721, 3.021], [2.186, 5.525, 2.397], [5.546, 6.055, 0.037], [6.338, 9.572, 10.469], [4.868, 10.207, 7.125], [10.628, 6.349, 0.985], [6.704, 1.058, 0.731], [5.944, 4.416, 6.481], [7.028, 3.145, 3.921], [8.187, 5.123, 1.171], [0.995, 3.83, 5.004], [3.354, 3.866, 10.996], [5.997, 3.608, 1.123], [0.319, 4.022, 9.958], [1.359, 1.49, 10.141], [1.56, 7.133, 8.631], [7.653, 8.592, 7.347], [9.148, 2.601, 1.027], [6.335, 6.784, 6.021], [0.708, 2.995, 1.159], [0.07, 0.066, 1.864], [5.333, 4.513, 8.863], [2.768, 10.312, 2.556], [7.157, 0.56, 5.893], [2.032, 1.113, 7.003], [9.528, 9.409, 4.942], [3.697, 6.395, 7.303], [9.265, 9.234, 2.26], [10.716, 5.06, 7.438], [2.233, 3.908, 8.096], [10.181, 1.617, 4.459], [10.574, 2.115, 6.991], [8.727, 4.463, 5.283], [9.042, 4.74, 9.865], [0.87, 8.613, 1.058], [2.755, 10.371, 8.815], [9.764, 1.771, 9.611], [3.377, 8.553, 10.473], [5.613, 0.553, 3.133], [10.634, 4.467, 2.919], [1.014, 6.461, 5.638], [10.696, 8.917, 7.565], [0.689, 10.691, 5.072], [3.711, 2.02, 9.123], [5.272, 5.627, 3.531], [8.342, 10.664, 8.704], [3.666, 0.371, 4.853], [1.245, 8.414, 3.833], [6.831, 9.312, 4.135]], "Ta": [[2.077, 3.22, 9.831], [3.707, 0.713, 7.721], [5.598, 6.113, 7.699], [10.209, 9.395, 0.559]]}}, "structure_relaxed_by_dft": {"cubic_cell_side_angstrom": 11.008, "positions_angstrom": {"Hf": [[6.057, 2.821, 7.829], [2.582, 9.662, 4.506], [7.001, 4.827, 10.361], [10.179, 4.408, 0.658], [6.714, 5.01, 4.738], [1.525, 3.611, 2.905], [7.964, 8.144, 5.435], [10.109, 10.832, 3.622], [1.69, 5.605, 7.242], [3.609, 1.092, 2.812], [10.405, 5.234, 4.85], [0.151, 8.334, 5.688], [10.767, 1.342, 0.344], [5.186, 8.024, 0.072], [0.875, 7.036, 2.372], [3.064, 8.292, 8.28], [7.848, 0.956, 10.008], [7.456, 2.745, 1.954], [5.486, 7.652, 3.359], [0.987, 1.803, 5.437], [6.491, 9.758, 8.415], [9.783, 3.443, 8.288], [5.559, 10.72, 5.085]], "La": [[0.011, 11.004, 8.128], [9.46, 7.075, 8.499]], "Lu": [[4.229, 5.092, 1.629], [8.272, 2.105, 5.24], [8.579, 6.969, 1.984], [4.946, 2.152, 10.844], [7.167, 10.395, 2.01], [2.317, 10.144, 0.333]], "O": [[1.713, 1.7, 3.53], [7.499, 6.756, 3.846], [9.084, 8.054, 10.764], [10.217, 6.807, 3.523], [9.519, 6.96, 5.999], [8.924, 10.93, 0.403], [4.865, 1.743, 6.611], [4.386, 8.811, 4.577], [3.558, 3.155, 2.547], [7.002, 2.871, 9.783], [3.685, 0.801, 0.787], [8.008, 2.879, 7.377], [0.205, 10.375, 10.368], [2.159, 8.811, 6.437], [6.628, 8.223, 1.701], [4.181, 7.508, 1.84], [5.954, 0.816, 8.906], [5.162, 7.868, 8.67], [7.195, 6.19, 8.736], [8.352, 0.843, 3.106], [2.163, 5.52, 2.372], [5.615, 6.117, 0.053], [6.302, 9.618, 10.43], [4.854, 10.103, 7.106], [10.551, 6.303, 0.994], [6.706, 1.197, 0.812], [5.856, 4.389, 6.455], [6.898, 3.171, 3.817], [8.145, 4.89, 1.276], [1.062, 3.834, 4.992], [3.33, 3.909, 10.91], [5.924, 3.702, 1.012], [0.301, 3.978, 9.85], [1.389, 1.439, 10.052], [1.494, 7.023, 8.58], [7.64, 8.526, 7.331], [9.208, 2.561, 0.954], [6.287, 6.764, 5.988], [0.792, 2.992, 1.082], [0.091, 0.054, 1.851], [5.355, 4.489, 8.859], [2.762, 10.24, 2.547], [7.162, 0.447, 5.917], [2.057, 1.092, 7.023], [9.497, 9.385, 4.938], [3.663, 6.371, 7.285], [9.225, 9.192, 2.308], [10.645, 5.015, 7.344], [2.238, 3.863, 8.011], [10.2, 1.621, 4.548], [10.671, 2.156, 7.033], [8.636, 4.413, 5.203], [9.012, 4.764, 9.843], [0.837, 8.559, 1.046], [2.764, 10.294, 8.802], [9.708, 1.737, 9.541], [3.328, 8.463, 10.427], [5.538, 0.47, 3.168], [10.591, 4.362, 2.899], [1.011, 6.428, 5.547], [10.639, 8.856, 7.558], [0.705, 10.664, 5.106], [3.734, 2.052, 9.054], [5.213, 5.629, 3.509], [8.325, 10.607, 8.681], [3.568, 0.391, 4.856], [1.154, 8.432, 3.803], [6.784, 9.285, 4.16]], "Ta": [[2.071, 3.195, 9.758], [3.716, 0.664, 7.735], [5.568, 6.087, 7.665], [10.115, 9.344, 0.586]]}}, "run_times": ["melt and quench on the learned potential PET-MAD-S 1.6 (with VASP's single points, to correct its pressure), 6 runs (97 to 103 atoms): 4,805 to 10,837 s each on 4 vCPUs (AMD EPYC, Intel Xeon).", "r²SCAN+rVV10 relaxation in VASP, 6 runs (97 to 103 atoms): 922 to 7,619 s each on 16 vCPUs (AMD EPYC, Intel Xeon).", "r²SCAN response to a field in VASP, 4 runs (97 to 102 atoms): 1,913 to 4,032 s each on 16 vCPUs (AMD EPYC, Intel Xeon).", "r²SCAN+rVV10 force constants in VASP, 4 runs (97 to 102 atoms): 1,581 to 2,557 s each on 16 vCPUs (AMD EPYC, Intel Xeon).", "r²SCAN+rVV10 elastic constants in VASP, 6 runs (97 to 103 atoms): 1,265 to 2,853 s each on 16 vCPUs (AMD EPYC, Intel Xeon).", "HSE06 levels in VASP, 4 runs (97 to 102 atoms): 390 to 707 s each on 16 vCPUs (AMD EPYC).", "r²SCAN optical spectrum in VASP, 4 runs (97 to 102 atoms): 797 to 1,792 s each on 16 vCPUs (AMD EPYC, Intel Xeon)."]}